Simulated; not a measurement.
{"formula": "BaCa2Ag2", "space_group": "I4/mmm", "property": "Bader charges", "method": {"name": "r²SCAN, with Bader's analysis of the density", "program": "our DFT code", "known_error": "In our tests on over 100 crystals, our DFT code's and VASP's mean charges of an element differed by 0.01 e in the median, and by about 0.3 e at most, in perchlorates, where our DFT code's match a calculation with all the electrons."}, "notes": ["A Bader charge is not an oxidation state: in a salt it's usually smaller, and in an alloy it also counts how the atoms share the space.", "Our own script averages the atoms' charges, and gives any maximum of the density on a bond between two like atoms of a non-metal or metalloid to those atoms.", "Electrons between the atoms, as in an electride, count as an atom's unless the density has a maximum there."], "values": {"mean_charges_e": {"Ba": 1.15, "Ca": 1.14, "Ag": -1.72}, "mean_basin_volumes_Å3": {"Ba": 34.3, "Ca": 19.2, "Ag": 47.5}}, "structure": {"cell": {"a": 4.952, "c": 13.681}, "sites": [["Ba", "2a", 0, 0, 0], ["Ca", "4d", 0, 0.5, 0.25], ["Ag", "4e", 0, 0, 0.3962]], "relaxed_in": "r²SCAN", "starting_structure": "a calculated one from the Open Quantum Materials Database"}, "ground_state": {"method": "r²SCAN", "program": "our DFT code", "energy_above_hull_meV_per_atom": 67, "magnetic_order": "none"}, "run_times": {"this_property": ["Our DFT code, r²SCAN single point with Bader charges (5 atoms, 512 k-points): 33 s on 4 vCPUs (Intel Xeon)."]}}